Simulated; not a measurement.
{"formula": "SrCaAu4Sn2", "space_group": "R-3m", "property": "optical response and colour of a metal", "method": {"name": "r²SCAN", "program": "dft", "known_error": "In our tests on 21 metals, its reflectance near 633 nm missed the measured one by 4 percentage points in the median, but by 19 to 28 in copper, TiN and AuAl₂, and in an earlier test by 38 in VN."}, "notes": ["The spectrum is that of independent particles, without local fields or spin–orbit coupling. The free electrons' damping isn't calculated, but taken as 0.1 eV. The transitions between bands are smeared by 0.1 eV, and their lifetimes, which would smooth peaks and dips, are left out.", "A reflectance is a flat surface's at normal incidence, and the colour is that of its mirror reflection in daylight. They and ε are means over polarisations. The film is free-standing and has that mean ε, and the sunlight is AM1.5G. The sphere is far smaller than the wavelength, and a value for a range is a mean over photon energy.", "r²SCAN puts the filled d bands of Au too high, so any transitions from them begin too low, in a true metal by some tenths of an eV.", "The lowest plasmon is taken as the first energy at which ε₁ rises through zero with an ε₂ under 2, or under 5 if that zero is sharp. The strongest peak of energy loss can lie far higher. Over 8 eV ε₁ often grazes zero, so the plasmon can be many eV wide, and another zero could have counted. Its energy hasn't been tested against measurement."], "values": {"unscreened_plasma_energy_of_free_electrons_eV": 4.89, "least_unscreened_plasma_energy_over_polarisations_eV": 4.19, "polarisation_of_plasmon_and_onset": "across c", "lowest_plasmon_eV": 11.77, "interband_onset_eV": null, "reflectance_percent": {"450 nm": 56, "550 nm": 73, "633 nm": 75, "650 nm": 75}, "permittivity_at_633_nm": {"ε1": -16, "ε2": 13}, "interband_ε2": {"0.5 eV": 89, "0.75 eV": 77, "1 eV": 61, "1.25 eV": 37, "1.5 eV": 24, "2 eV": 12, "3 eV": 7.2, "5 eV": 6.1}, "plasmonic_quality_−ε1/ε2_at_633_nm": 1.3, "colour_CIELAB": {"L*": 88, "a*": -2, "b*": 13, "C*": 13}, "sunlight_absorbed_by_an_opaque_piece_percent": 27, "daylight_through_a_10_nm_film_percent": 35, "width_of_hyperbolic_range_eV": 0.0, "absorption_of_a_small_sphere_in_water_um2_per_um3": {"400 to 700 nm": 25, "700 to 1350 nm": 2.9}, "mean_interband_ε2_from_800_to_2500_nm": 56}, "structure": {"cell": {"a": 4.904, "c": 26.599}, "sites": [["Sr", "3a", 0, 0, 0], ["Ca", "3b", 0, 0, 0.5], ["Au", "6c", 0, 0, 0.1285], ["Au", "6c", 0, 0, 0.3909], ["Sn", "6c", 0, 0, 0.2447]], "relaxed_in": "r²SCAN", "starting_structure": "a calculated one from the Alexandria database"}, "ground_state": {"method": "r²SCAN", "program": "dft", "energy_above_hull_meV_per_atom": 84, "magnetic_order": "none"}, "notes_on_the_results": {"notes": ["The free electrons' plasma energy is 4.89 eV (5.2 across c and 4.2 along c). The plasmon is given for light polarised across c, where the crystal conducts best. With the transitions between bands, the lowest plasmon lies at 11.77 eV, where that polarisation's ε₁ rises through zero and ε₂, with the free electrons' part, is 0.84.", "Up to 8 eV, the mean ε₂ of the transitions between bands has a local peak of 6.1 at 4.9 eV. For light polarised across c, the ε₂ of the transitions between bands is already over 1 at 0.3 eV, the lowest energy that is looked at, so no onset is given. A clear window, in which it stays under 1 just above the plasmon, is looked for only where the plasmon lies under 5 eV.", "At 633 nm, by axis, ε is −20 + 11i across c and −8.8 + 15i along c. Depending on the polarisation, it reflects 81% across c and 63% along c, a contrast of 18 points.", "The absorption of a small sphere of it in water has no strong, clear peak between 0.5 and 5 eV, but rises to 72 μm² per μm³ by 5 eV. The sphere's plasmon needs ε₁ near −3.5 and a small ε₂.", "From 4.26 eV to 4.81 eV, ε₁ is negative for one polarisation and positive for another, and that is the widest of several such stretches. But to count as hyperbolic it has to be larger in size than ε₂ in both, and no such range is 0.05 eV wide. Within that stretch it comes nearest at 4.33 eV, where ε is −0.33 + 5.1i across c and 0.34 + 5.1i along c."]}, "run_times": {"this_property": ["r²SCAN single point with independent-particle optics (8 atoms, 392 k-points, 126 bands, k·p interpolation between the k-points): 86 s on 4 vCPUs (AMD EPYC)."]}}